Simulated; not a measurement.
{"formula": "ZrPt2Au", "space_group": "I-4m2", "property": "plasma frequency and Fermi velocity", "method": {"name": "r²SCAN", "program": "The DFT code and BoltzTraP2 26.3.1", "known_error": "In our tests on 28 metals, its plasma frequencies missed the measured ones by 13% in the median and were mostly too high, most of all in the magnets Fe and FeSn, at 1.7 and 2.6 times the measured."}, "notes": ["BoltzTraP2 interpolated the bands from 278 irreducible k-points. The sums over the Fermi surface are at 300 K, without spin–orbit coupling. The plasma frequency is Drude's, unscreened. All electrons are taken to have one mean free path λ, which isn't calculated. Correlations that make electrons heavier are left out."], "values": {"plasma_frequency_eV": 4.51, "rms_fermi_velocity_1e5_m_per_s": 6.94, "resistivity_times_mean_free_path_1e-16_ohm_m2": 17.7, "lowest_plasma_frequency_eV": 4.29, "highest_plasma_frequency_eV": 4.61, "resistivity_times_mean_free_path_along_best_axis_1e-16_ohm_m2": 17.3, "resistivity_times_mean_free_path_along_worst_axis_1e-16_ohm_m2": 18.7}, "structure": {"cell": {"a": 3.973, "c": 8.545}, "sites": [["Zr", "2a", 0, 0, 0], ["Pt", "2b", 0, 0, 0.5], ["Pt", "2c", 0, 0.5, 0.25], ["Au", "2d", 0, 0.5, 0.75]], "relaxed_in": "r²SCAN", "starting_structure": "a calculated one from the Alexandria database"}, "ground_state": {"method": "r²SCAN", "program": "dft", "energy_above_hull_meV_per_atom": 53, "magnetic_order": "none"}, "notes_on_the_results": {"notes": ["The plasma frequency is 4.61 eV in the ab plane and 4.29 along c, with a root mean square of 4.51. On their own k-mesh, these sums have 0.27 states per eV and atom at the Fermi level.", "The resistivity times λ is 17.3 × 10⁻¹⁶ Ω m² in the ab plane and 18.7 along c, with a harmonic mean of 17.7."]}, "run_times": {"this_property": ["r²SCAN single point with band energies, 3 runs (4 atoms, 600 k-points): from 11 s (bands at 114 k-points) to 23 s (bands at 320 k-points) on 4 vCPUs (Intel Xeon), summing to 51 s.", "BoltzTraP2, band interpolation and Boltzmann transport, 2 runs (4 atoms, 3 bands): 5 s (114 irreducible k-points) and 5 s (278 irreducible k-points) on 4 vCPUs (AMD EPYC).", "Together these used 4.1 vCPU-minutes."]}}